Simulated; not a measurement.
{"formula": "Ca5Au2Ga2", "space_group": "Cmce", "property": "Bader charges", "method": {"name": "r²SCAN, with Bader's analysis of the density", "program": "our DFT code", "known_error": "In our tests on over 100 crystals, our DFT code's and VASP's mean charges of an element differed by 0.01 e in the median, and by about 0.3 e at most, in perchlorates, where our DFT code's match a calculation with all the electrons."}, "notes": ["Sites are numbered by element in the order of the structure's list, and are given only where an element's atoms differ by 0.05 e or more.", "A Bader charge is not an oxidation state: in a salt it's usually smaller, and in an alloy it also counts how the atoms share the space.", "Our own script averages the atoms' charges, and gives any maximum of the density on a bond between two like atoms of a non-metal or metalloid to those atoms.", "Electrons between the atoms, as in an electride, count as an atom's unless the density has a maximum there.", "The values leave out spin–orbit coupling."], "structure": {"cell": {"a": 15.504, "b": 7.823, "c": 8.031}, "sites": [["Ca", "4a", 0, 0, 0], ["Ca", "16g", 0.1402, 0.1741, 0.3304], ["Au", "8d", 0.2007, 0, 0], ["Ga", "8f", 0, 0.1106, 0.6145]], "relaxed_in": "r²SCAN", "starting_structure": "a calculated one from the Alexandria database"}, "values": {"mean_charges_e": {"Ca": 1.35, "Au": -1.72, "Ga": -1.65}, "charges_of_unlike_sites_e": {"Ca1": 1.29, "Ca2": 1.36}, "mean_basin_volumes_Å3": {"Ca": 15.7, "Au": 43.6, "Ga": 38.9}}, "ground_state": {"method": "r²SCAN", "program": "our DFT code", "energy_above_hull_meV_per_atom": 61, "magnetic_order": "none"}, "run_times": {"this_property": ["Our DFT code, r²SCAN single point with Bader charges (18 atoms, 200 k-points): 42 s on 16 vCPUs (Intel Xeon)."]}}